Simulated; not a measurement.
{"formula": "V2O5", "space_group": "P1", "property": "electric field gradients and quadrupole couplings", "method": {"name": "r²SCAN+rVV10", "program": "dft", "known_error": "In our tests on 74 crystals, 83 quadrupole couplings of various elements lay typically 10% from the measured ones, and within 25% four times in five, though small ones can be far off."}, "notes": ["The gradients are for atoms at rest. Vzz is the tensor's principal value of largest size. A coupling is the size of eQVzz/h, for the isotope's tabulated quadrupole moment Q (Stone, IAEA, INDC(NDS)-0833, 2021). A site's number counts its element's sites in the structure's order.", "The remaining notes are on the crystal's structure and ground state.", "In our tests on thirteen oxides of pentavalent V, the gap in r²SCAN was from 13% narrower than the measured one to 30% wider, and more often wider."], "caution": "The crystal's structure or ground state is in some doubt; see the notes after the results.", "values": {"sites": {"V1": {"Vzz_1e21_V_per_m2": 7.49, "asymmetry": 0.21, "Vzz_axis": "at 41° to its shortest bond (to O)", "isotope": "51V", "quadrupole_coupling_size_MHz": 9.41, "highest_NQR_line_MHz": 2.01}, "V2": {"Vzz_1e21_V_per_m2": 2.6, "asymmetry": 0.13, "Vzz_axis": "at 64° to its shortest bond (to O)", "isotope": "51V", "quadrupole_coupling_size_MHz": 3.27, "highest_NQR_line_MHz": 0.699}, "O1": {"Vzz_1e21_V_per_m2": 2.92, "asymmetry": 0.53, "isotope": "17O", "quadrupole_coupling_size_MHz": 1.81, "highest_NQR_line_MHz": 0.517}, "O2": {"Vzz_1e21_V_per_m2": 4.41, "asymmetry": 0.65, "isotope": "17O", "quadrupole_coupling_size_MHz": 2.73, "highest_NQR_line_MHz": 0.766}, "O3": {"Vzz_1e21_V_per_m2": 3.23, "asymmetry": 0.36, "isotope": "17O", "quadrupole_coupling_size_MHz": 2.0, "highest_NQR_line_MHz": 0.585}, "O4": {"Vzz_1e21_V_per_m2": -2.47, "asymmetry": 0.52, "isotope": "17O", "quadrupole_coupling_size_MHz": 1.53, "highest_NQR_line_MHz": 0.438}, "O5": {"Vzz_1e21_V_per_m2": 3.06, "asymmetry": 0.37, "isotope": "17O", "quadrupole_coupling_size_MHz": 1.9, "highest_NQR_line_MHz": 0.555}}}, "structure": {"cell": {"a": 4.767, "b": 4.918, "c": 5.181, "alpha": 97.99, "beta": 113.46, "gamma": 116.41}, "sites": [["V", "1a", 0, 0, 0], ["V", "1a", 0.3587, 0.642, 0.4557], ["O", "1a", 0.0631, 0.3074, 0.4459], ["O", "1a", 0.1478, 0.8188, 0.2514], ["O", "1a", 0.3292, 0.3987, 0.1058], ["O", "1a", 0.5678, 0.9308, 0.852], ["O", "1a", 0.856, 0.7532, 0.651]], "relaxed_in": "r²SCAN+rVV10", "starting_structure": "a calculated one from the Open Quantum Materials Database"}, "ground_state": {"method": "r²SCAN+rVV10", "program": "dft", "energy_above_hull_meV_per_atom": 105, "magnetic_order": "none"}, "notes_on_the_results": {"notes": ["By Löwdin's projections, V1's d orbitals hold 3.24 electrons, and dxy + dx²−y² − (dxz + dyz)/2 − dz² is +0.12, with z along the axis of Vzz; V2's d orbitals hold 3.22 electrons, and dxy + dx²−y² − (dxz + dyz)/2 − dz² is +0.12, with z along the axis of Vzz. These counts move charge from anions to cations, so they compare only between sites with like neighbours, and to about 0.03 electron. A positive imbalance makes Vzz more positive, but uneven p orbitals, which aren't counted, often outweigh it.", "The remaining notes are on the crystal's structure and ground state.", "The crystal lies 105 meV per atom above another structure of this formula, one from our own calculations in space group P4/n.", "Another structure of this formula, a measured one (COD 2020756) in space group Pmmn, lies 92 meV per atom below the crystal."]}, "run_times": {"this_property": ["r²SCAN+rVV10 single point with electric field gradients (7 atoms, 448 k-points): 11 s on 16 vCPUs (AMD EPYC).", "r²SCAN+rVV10 single point (7 atoms, 448 k-points): 13 s on 16 vCPUs (AMD EPYC).", "Together these used 6.4 vCPU-minutes."]}}